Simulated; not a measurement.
{"fragment": "SiHI2", "formula": "SiHI2", "covered_by": "Ir*, 30 in the cell, or 19.1 a nm²", "face": "IrSi(011)", "about": "Part of a network of reactions for the thermal atomic layer deposition of IrSi on itself. The slab was cut from the crystal at rev-vdW-DF2's lattice (a = 5.556, b = 3.295, c = 6.265 Å), and is 7.4 Å thick, with its lowest 50% of atoms held and Si outermost. In rev-vdW-DF2 it had the lowest surface energy, by only 1 to 3%, of 38 endings of 9 low-index faces that aren't polar, each in its smallest cell, at chemical potentials midway between those of the film's equilibria with its two neighbouring solids. In rev-vdW-DF2's tests of this slab with Cl, CO and an adatom, a finer k-mesh than the energies' moved an energy of adsorption by up to 0.03 eV (1.6%), and more held layers by 0.07 eV (4.1%), where the percentages are of those energies' mean size.", "method": "Plane-wave PAW DFT in our DFT code. rev-vdW-DF2 made the structures and vibrations, from starts that learned potentials proposed, and r²SCAN+rVV10, optB88-vdW and RPBE are single points on those structures. optB88-vdW is close kin to rev-vdW-DF2, so their agreement shows little. RPBE has no dispersion, so it binds large fragments too weakly, to the slab and to each other. A star marks what is adsorbed. Energies are electronic, with no zero-point energy unless they say so. PET-MAD ran with D3 dispersion. The slab is Ir48Si48, with its lowest 48 atoms held, in a cell of 1.57 nm² by 27.5 Å, with a dipole correction. Its k-mesh is 2×2 shifted for structures and 2×2 shifted for energies, which are extrapolated from a Gaussian smearing of 0.2 eV. Each energy had a search for lower electronic states. rev-vdW-DF2's also tested for a magnet, and the other methods have spin only where it found one. In a bond or a structure the slab's atoms are marked (s) and the layer's (l), and z is from the slab's highest atom under the layer alone. Atoms count as bonded within 1.22 times the sum of their covalent radii plus 0.1 Å, and hollows of different stacking aren't told apart. Wavenumbers are with the slab held still, so by the reduced mass the stretch of a bond to one of its atoms is too low, by up to about half where that atom is much the lighter. The layer is held still too, so the stretch of a heavy atom's bond to one of its light atoms can be several times too low. The layer serves as the surface. Its atoms stay near their places in the lowest arrangement found in which all touch the slab, and none of the slab's moves by over about 1.8 Å. Each energy is taken against that layer alone. Whatever the equation names is added to the whole layer. Whether such a layer would form, or last at a process's temperature, isn't tested here.", "the_layer_alone_in_rev-vdW-DF2": {"copies_by_their_bonds": {"Ir to 1 Si": 10, "Ir to 1 Ir and 2 Si": 6, "no bond to the slab": 4, "Ir to 1 Ir": 2, "Ir to 1 Ir and 1 Si": 2, "Ir to 2 Ir and 1 Si": 2, "Ir to 4 Ir and 2 Si": 2, "Ir to 4 Ir and 3 Si": 2}, "contacts_of_bonding_length_between_copies": {"Ir–Ir": 92}}, "known_errors": ["Against 9 binding energies of H, O and small molecules on Ru, Rh and Ir, derived from measurements, the mean absolute error was 0.33 eV (29% of the mean size) in rev-vdW-DF2, 0.49 (43%) in r²SCAN+rVV10, 0.33 (29%) in optB88-vdW and 0.29 (25%) in RPBE. In rev-vdW-DF2, all of them were too strong. RPBE's error is mostly that of NH₃ and two alkanes, which it binds too weakly or not at all. In rev-vdW-DF2, 7 differences between them of over 0.2 eV (0.61 on average) were 25% off, and 100% had the right sign. So rev-vdW-DF2 missed our pass mark (0.2 eV and 25%, with differences under 50% off and 85% right in sign). Trends between faces are barely tested. No measured case had a halogen, a precursor or a large ligand, or was on Mo or a compound.", "That check is of clean faces. Among spectators only two values were checked, water's binding among O on Ru and CO's barrier to burning among O on Rh (with 0.44 of a layer, against the measured 0.5), and the mean absolute error was 0.18 eV (20% of the mean size) in rev-vdW-DF2, 0.33 (37%) in r²SCAN+rVV10, 0.18 (21%) in optB88-vdW and 0.27 (30%) in RPBE. These are too few for a pass.", "A lower arrangement may exist. A fragment that is no step's reactant has seldom had such a start.", "Of 161 random states and tops on covered faces, a search twice as long from another seed found one lower by over 0.1 eV for 29 (18%), by 1.12 eV at most, and only a higher one for 25. It found one for 1 of the 2 that had none.", "In 14 random cases with no spin in the narrower cells, VASP's r²SCAN+rVV10 gave the saddles' heights over their two ends within 0.008 eV of this program's on average (1.0% of their mean size), and 0.04 eV at worst."], "search": "The learned potential PET-MAD relaxed 112 starts, and then 64 changes to the lowest. Another learned potential relaxed the lowest again, with more starts. DFT relaxed 5 of the proposed structures.", "reaction": "2 HI(g) + SiH4(g) → SiHI2* + 2.5 H2(g)", "its_energy_eV": {"covered": {"rev-vdW-DF2": -4.14, "r²SCAN+rVV10": -4.44, "optB88-vdW": -4.12, "RPBE": -2.85, "range": "1.59 eV, 41% of their mean size (0.32 eV without RPBE)", "signs": "agree"}}, "in_rev-vdW-DF2": {"bonded": "I to 1 Ir (×2); Si to 1 Ir", "bonds_to_the_slab_Å": {"I1–Ir(l)": [2.66], "Si2–Ir(l)": [2.25], "I4–Ir(l)": [2.67]}, "own_bonds_Å": {"I1–Si2": 2.67, "Si2–H3": 1.5, "Si2–I4": 2.58}, "bader_charge_e": 0.74, "bader_charges_e": {"I1": -0.18, "Si2": 1.73, "H3": -0.61, "I4": -0.2}, "work_function_eV": {"the_layer_alone": 5.57, "with_it": 4.95}, "wavenumbers_cm-1": "25 41 56 85 104 114 186 242 374 607 630 2091", "structure_Å": "I1 0.00 0.00 4.78; Si2 0.80 -2.53 4.47; H3 1.40 -2.61 5.84; I4 -1.34 -3.90 4.89; Ir(l) -0.99 0.76 2.43; Ir(l) 1.95 -2.89 2.56; Ir(l) -2.36 -3.89 2.42"}, "notes": ["So that value says nothing of the layer's effect, and isn't given."], "doubts": ["Some of these results are doubtful; see the notes after them."], "notes_on_the_results": {"doubts": ["SiHI2* moves an atom of the slab or the layer by 0.78 Å, so it doesn't simply lie on the face as that was cut.", "In rev-vdW-DF2 2 of 5 starts of SiHI2* didn't stay as they were. The lowest of those became SiI2* + H*, 0.01 eV above the given state, which may be short-lived."]}, "run_times": ["a search for a fragment's layers with the learned potential PET-MAD (132 atoms): 4,849 s on 16 vCPUs (AMD EPYC).", "anneals by molecular dynamics, and relaxations with a learned potential, and not DFT (126 atoms): 136 s on one shared H100.", "relaxations with a learned potential, and not DFT, 2 runs (126 to 130 atoms): 2 to 25 s each on one shared H100.", "rev-vdW-DF2 relaxation of a slab in our DFT code, 10 runs (126 to 130 atoms): 261 to 1,389 s each on 16 vCPUs (AMD EPYC, Intel Xeon).", "rev-vdW-DF2 single point on a slab in our DFT code, with a search for lower electronic states, 4 runs (126 to 130 atoms): 56 to 1,202 s each on 16 vCPUs (AMD EPYC, Intel Xeon).", "a search for a fragment's poses with the learned potential PET-MAD (130 atoms): 1,062 s on 16 vCPUs (Intel Xeon).", "r²SCAN+rVV10 single point on a slab in our DFT code, with a search for lower electronic states, 2 runs (126 to 130 atoms): 240 to 695 s each on 16 vCPUs (AMD EPYC, Intel Xeon).", "optB88-vdW single point on a slab in our DFT code, with a search for lower electronic states, 2 runs (126 to 130 atoms): 52 to 206 s each on 16 vCPUs (AMD EPYC, Intel Xeon).", "RPBE single point on a slab in our DFT code, with a search for lower electronic states, 2 runs (126 to 130 atoms): 66 to 150 s each on 16 vCPUs (AMD EPYC, Intel Xeon).", "rev-vdW-DF2 force constants of an adsorbate by finite differences in our DFT code (130 atoms): 814 s on 16 vCPUs (AMD EPYC)."]}